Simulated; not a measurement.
{"formula": "YbAg2Sn", "space_group": "Fm-3m", "property": "band gap", "method": {"name": "HSE06, without phonons or spin–orbit coupling", "program": "dft", "known_error": "In our tests HSE06 closed several narrow gaps, of up to 0.3 eV, and an optical one of 0.75 eV. A zero can also be false where the real crystal has a lower symmetry."}, "notes": ["The remaining notes are on the crystal's structure and ground state.", "r²SCAN binds trivalent Yb too weakly, by about 0.6 eV for each Yb atom beyond its usual error, and divalent YbCl₂ by 0.4, in our tests against measurement. It also puts Yb's filled 4f levels too high, which narrows the gap of a compound of divalent Yb or closes it."], "caution": "The crystal's structure or ground state is in some doubt; see the notes after the results.", "values": {"band_gap_eV": 0.0, "band_gap_with_spin_orbit_eV": null}, "structure": {"cell": {"a": 6.966}, "sites": [["Yb", "4a", 0, 0, 0], ["Ag", "8c", 0.25, 0.25, 0.25], ["Sn", "4b", 0.5, 0.5, 0.5]], "relaxed_in": "r²SCAN", "starting_structure": "a calculated one from the Alexandria database"}, "ground_state": {"method": "r²SCAN", "program": "dft", "energy_above_hull_meV_per_atom": 67, "band_gap_eV": 0.0, "band_gap_with_spin_orbit_eV": 0.0, "magnetic_order": "none"}, "notes_on_the_results": {"notes": ["HSE06 with spin–orbit coupling wasn't run, since so plain a metal would have no gap with it either.", "The remaining notes are on the crystal's structure and ground state.", "Spin–orbit coupling takes the ground state's density of states at the Fermi level from 0.43 to 1.35 per eV per atom. So large a change may come from a sharp peak, and is then unreliable."]}, "run_times": {"this_property": ["HSE06 single point with band energies (4 atoms, 6×6×6 k-mesh, bands at 3 k-points): 36 s on 16 vCPUs (Intel Xeon)."]}}